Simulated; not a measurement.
{"formula": "Ce3CuSiS7", "space_group": "P6_3", "property": "refractive index and optical absorption", "method": {"name": "r²SCAN by independent particles, moved to HSE06's gap, without excitons, local fields, phonons or spin–orbit coupling", "program": "dft", "known_error": "We have no test on magnets, and in our tests on 54 other crystals with direct gaps over 1.2 eV, it missed the refractive index measured below the gap by 3% on average."}, "notes": ["Spin–orbit coupling, which is left out, splits a partly filled f shell, and may change the gap and this spectrum markedly.", "The onsets share the error of HSE06's gap. We have no test on such magnets, and in our tests on 44 magnetic insulators of 3d metals HSE06 missed the measured gap by 0.7 eV on average.", "The remaining notes are on the crystal's structure and ground state.", "r²SCAN leaves the 4f electron of trivalent Ce at the Fermi level, which can make an insulator a metal. A partly filled 4f shell has several states in r²SCAN, and a calculation can end in one that is up to 0.1 eV per atom above the lowest.", "r²SCAN can choose the wrong magnetic order, or give one to a crystal that really has none."], "caution": "Some of these results are doubtful; see the notes after them.", "structure": {"cell": {"a": 10.251, "c": 5.823}, "sites": [["Ce", "6c", 0.1257, 0.3571, 0], ["Cu", "2a", 0, 0, 0.4729], ["Si", "2b", "1/3", "2/3", 0.5864], ["S", "2b", "1/3", "2/3", 0.2248], ["S", "6c", 0.0865, 0.2483, 0.4834], ["S", "6c", 0.1137, 0.5879, 0.7256]], "relaxed_in": "r²SCAN", "starting_structure": "a calculated one from the Materials Project"}, "values": {"refractive_index_at_long_wavelengths": 2.38, "electronic_permittivity": 5.65, "refractive_index_at_589_nm": 2.47, "refractive_index_at_589_nm_by_polarisation": {"across c": 2.49, "along c": 2.43}, "birefringence_at_long_wavelengths": 0.059, "birefringence_at_589_nm": 0.061, "abbe_number": 17, "onset_of_direct_absorption_at_1_per_μm_eV": 2.81, "onset_above_band_gap_eV": 0.2, "onset_of_direct_absorption_at_10_per_μm_eV": 4.06, "direct_absorption_at_589_nm_per_μm": 0, "efficiency_of_an_ideal_solar_cell_0.5_μm_thick_by_direct_absorption_percent": 4.9}, "ground_state": {"method": "r²SCAN", "program": "dft", "energy_above_hull_meV_per_atom": 0, "magnetic_order": "ferromagnetic", "kind_of_order_is_decided_in_this_method": false}, "notes_on_the_results": {"notes": ["Every transition is moved up by 1.97 eV, which makes the least direct gap 2.79 eV, as in HSE06. The band gap in HSE06 is 2.61 eV, and without phonons nothing is absorbed between the two.", "The transition across r²SCAN's least direct gap, at K, is weak: its Kane energy 2|p|²/m is 0.02 eV, as a mean over polarisations (0.01 across c and 0.05 along c). That is summed over the 3 transitions within about 0.03 eV of the lowest. The first transition at that point whose mean Kane energy is 1 eV or more lies 2.01 eV higher.", "Some polarisation reaches 1 per μm at 2.79 eV, and at 2.89 eV all of them do, a spread of 0.09 eV. By axis, it is first reached at 2.89 eV across c and 2.79 eV along c.", "Up to 10 eV, the mean ε₂, smoothed, has peaks of 0.49 at 3.0 eV, 1.7 at 4.2 eV, 5.3 at 5.0 eV and 9.6 at 8.7 eV.", "Sunlight (AM1.5G) offers 4.9 mA/cm² above the band gap of 2.61 eV, of which a film 500 nm thick on a mirror, with no reflection at its front, absorbs 2.3 by direct transitions. With only the radiative loss of a perfect absorber with that gap, a film's efficiency would be 4.9%. That is as uncertain as the absorption near the edge.", "The shift exceeds the gap that it corrects, so the strength of the absorption near the edge is uncertain. Where that absorption is strong, the index is uncertain too, even at long wavelengths. In a magnet one shift for all transitions is crude, and those within an ion's own shell, which colour many such crystals, are missing. r²SCAN misplaces the f levels of Ce, so the transitions from or to them are unreliable.", "The remaining notes are on the crystal's structure and ground state.", "The magnetic order is undecided, since the runs disagree on how the lowest states rank.", "The magnetic order is in doubt, since the runs that ranked the orders may have filled the orbitals differently.", "Beside the open 4f shell of trivalent Ce, the gap in r²SCAN usually opens at the 4f levels, and one of this size was typically a third of HSE06's in our tests."]}, "run_times": {"this_property": ["HSE06 single point with band energies (24 atoms, 16 k-points, bands at 3 k-points, spin-polarised): 38 min on 16 vCPUs (AMD EPYC).", "r²SCAN single point with independent-particle optics (24 atoms, 128 k-points, 171 empty bands, spin-polarised): 36 min on 32 vCPUs (AMD EPYC).", "r²SCAN single point with independent-particle optics (24 atoms, 128 k-points, 1 k-point for the optics, 107 empty bands, spin-polarised): 18 min on 16 vCPUs (AMD EPYC).", "Together these used 34 vCPU-hours."]}}